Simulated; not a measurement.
{"material": "amorphous Zn₅₈Ga₂₂W₂₀ oxide", "nominal_atomic_percent": {"Ga": 8.76, "O": 60.16, "W": 7.97, "Zn": 23.11}, "how_its_cells_were_made": "The learned potential PET-MAD-S 1.6 cooled 6 melts of about 100 atoms (starting temperature 3100 to 4300 K) at 69 to 95 K/ps, with its pressure corrected to DFT's, to 45% of their starting temperature, and then to 300 K in a few ps. VASP, in r²SCAN+rVV10 without spin, then relaxed each glass's atoms and volume at 0 K. Springs kept the hot anions from pairing. So fast a quench leaves more disorder than a real glass has, and the composition may really crystallise or unmix.", "cell": "Number 5 of 6. One cell's values scatter about the glass's.", "atoms_in_the_cell": {"Ga": 10, "O": 63, "W": 8, "Zn": 24}, "structure": {"method": "A learned potential's quench, last relaxed in r²SCAN+rVV10 by our DFT code.", "cubic_cell_side_angstrom": 11.128, "positions_angstrom": {"Ga": [[9.4, 0.48, 10.75], [4.17, 1.52, 9.57], [9.76, 7.16, 9.58], [7.61, 5.13, 2.02], [7.77, 11.09, 2.61], [3.6, 2.89, 4.24], [1.52, 8.12, 5.97], [1.94, 5.73, 4.26], [1.46, 0.82, 10.01], [3.08, 9.53, 8.49]], "O": [[8.39, 0.41, 4.25], [9.76, 8.83, 4.06], [4.66, 7.4, 3.08], [3.8, 4.55, 9.5], [9.01, 6.65, 7.99], [0.31, 0.37, 5.29], [0.35, 9.59, 1.49], [6.48, 11.05, 7.04], [8.67, 7.96, 10.75], [7.32, 3.48, 5.57], [9.14, 4.24, 2.6], [5.85, 5.78, 6.66], [6.41, 9.83, 2.56], [10.02, 9.7, 6.92], [7.27, 1.75, 2.33], [1.63, 9.44, 7.25], [1.35, 5.39, 8.49], [4.42, 5.39, 0.87], [7.4, 3.85, 8.05], [4.98, 2.41, 5.38], [4.81, 8.73, 6.43], [7.59, 8.64, 5.87], [1.1, 4.61, 1.27], [2.12, 1.99, 4.72], [10.01, 4.09, 7.57], [9.68, 3.04, 5.21], [8.73, 1.47, 7.46], [6.32, 4.61, 3.33], [6.17, 5.91, 9.72], [3.43, 7.73, 8.52], [2.67, 6.76, 5.64], [3.09, 0.8, 11.0], [1.16, 3.16, 6.99], [6.92, 4.28, 0.51], [3.65, 9.64, 1.67], [6.69, 8.56, 8.62], [2.05, 0.24, 2.76], [11.11, 1.13, 11.09], [8.57, 6.28, 4.84], [1.89, 7.34, 0.2], [3.36, 4.66, 3.87], [8.97, 10.72, 1.25], [0.54, 4.53, 4.24], [0.15, 8.05, 8.92], [1.57, 9.28, 4.5], [0.52, 0.49, 8.36], [1.45, 6.83, 2.83], [5.18, 2.69, 10.75], [3.49, 11.03, 5.43], [10.73, 1.85, 2.86], [9.86, 10.16, 9.68], [4.06, 11.04, 8.47], [10.27, 7.1, 1.85], [3.57, 4.29, 6.91], [5.29, 2.11, 8.15], [5.38, 8.15, 0.29], [4.44, 2.23, 2.73], [7.85, 1.28, 10.27], [0.02, 7.07, 6.02], [10.77, 6.02, 10.66], [1.73, 9.97, 9.84], [7.31, 6.95, 2.06], [2.46, 2.34, 9.15]], "W": [[5.2, 4.63, 10.64], [11.09, 9.91, 8.34], [8.67, 3.14, 6.88], [6.39, 9.25, 7.02], [5.13, 8.68, 1.95], [2.31, 3.88, 8.07], [0.63, 6.32, 1.08], [1.95, 0.03, 4.56]], "Zn": [[7.04, 1.32, 8.53], [0.1, 0.36, 1.85], [1.88, 7.06, 9.38], [3.51, 1.11, 1.65], [0.33, 8.49, 3.17], [9.72, 10.53, 5.09], [9.7, 8.91, 0.88], [9.82, 4.99, 4.36], [4.2, 6.79, 6.88], [2.03, 9.35, 0.56], [11.08, 3.58, 2.34], [7.26, 5.84, 8.03], [5.55, 3.68, 6.86], [10.83, 5.77, 7.35], [4.69, 5.48, 2.79], [6.19, 2.61, 3.76], [0.42, 2.68, 5.2], [8.94, 2.23, 3.54], [4.67, 0.86, 6.67], [9.34, 7.76, 5.98], [6.85, 5.42, 5.04], [8.54, 7.62, 3.28], [6.97, 2.33, 0.52], [6.87, 7.65, 10.39]]}}, "density": {"method": "The volume that VASP's r²SCAN+rVV10 gave after the learned potential's quench.", "known_error": "It was 4% from the measured density (root mean square) in 45 oxide glasses and dense films.", "g_per_cm3": 5.72}, "thermal_conductivity": {"method": "Calculated by the harmonic theory of Allen and Feldman, in r²SCAN+rVV10 without spin, by our plane-wave PAW DFT code. That relaxed the cell's atoms again at its volume, to 0.003 eV/Å, and found its force constants by perturbation theory, at 500 eV and Γ. They were interpolated to 4×4×4 wavevectors, with the long-ranged forces of the Born charges. A mode's diffusivity sums its couplings to the others by the heat flux, and we gave that sum's delta function a Gaussian's standard deviation of 0.92 meV, which is four spacings of the lower half of the modes. The modes have Bose–Einstein statistics, and the structure is frozen at every temperature. Anharmonicity, the long free paths of sound waves, any electrons' heat and a film's interfaces are left out.", "known_error": "It usually reads low, and it failed its check on films. For about 55 bulk oxide glasses at room temperature, it gave a median 0.8 of the measured value, and 0.65 to 1.1 for eight in ten. About a quarter of those were measured as diffusivities, which we multiplied by our own heat capacities. For 19 oxide and nitride films the median was 0.8 too, but that range was 0.5 to 1.6, and it predicted the changes between one laboratory's films no better than assuming none. In–Zn and In–Ga–Zn oxides read 0.45 to 0.75, and no oxide of Hf or Zr could be checked. Other temperatures are nearly unchecked, and the cold values can be much lower still, as Si₃N₄'s was at 100 K.", "at_300_k_w_per_m_k": 0.634, "along_x_y_and_z_at_300_k_w_per_m_k": [0.687, 0.614, 0.599], "by_temperature_w_per_m_k": {"100 K": 0.386, "150 K": 0.491, "200 K": 0.557, "250 K": 0.602, "300 K": 0.634, "400 K": 0.673, "500 K": 0.695, "600 K": 0.709}}, "dielectric_response": {"method": "Perturbation theory in r²SCAN+rVV10 by our DFT code, on a shifted 2×2×2 mesh, with the ions' part from the harmonic modes at Γ. One soft mode can dominate that part in a cell.", "known_error": "These weren't themselves checked against measurements. In 356 oxide cells both constants were a median 2% above those of a method in VASP, whose static constant erred by about 25% against measured oxides. That one was 1.6 to 1.8 times too high for five of nine films with much La or Zr, and only 0.4 to 0.6 of the four highest measured constants, those of Nb₂O₅, SrTa₂O₆, LaLuO₃ and a bismuth borate.", "electronic_dielectric_constant": 3.74, "static_dielectric_constant": 12.0, "mean_born_charges_e": {"Ga": 2.93, "O": -1.94, "W": 5.06, "Zn": 2.19}}, "run_times": ["r²SCAN+rVV10 relaxation, perturbation theory with a field and Allen–Feldman sums in our DFT code (105 atoms): 665 s on 16 vCPUs (AMD EPYC)."]}